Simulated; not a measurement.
{"defect": "a vacancy of O", "passivant": "F", "place": "2.2 Å into the amorphous InGaZnO₄ from interface 1, amorphous InGaZnO₄ under amorphous SiO₂", "stack": "amorphous SiO₂ on amorphous InGaZnO₄", "series": ["the passivants of one O vacancy (at O130, a vacancy of O) in a stack of amorphous SiO₂ on amorphous InGaZnO₄, by the passivant", "F at the O vacancy of amorphous InGaZnO₄ in a stack of amorphous SiO₂ on amorphous InGaZnO₄, by its depth at interface 1, amorphous InGaZnO₄ under amorphous SiO₂"], "model": "The clean cell has 245 atoms and is 11.0 × 11.0 Å in the plane. It repeats 14 Å of amorphous InGaZnO₄ and 12 Å of amorphous SiO₂, with no vacuum. The periodic stack has 14 Å of amorphous InGaZnO₄ and 12 Å of amorphous SiO₂, with two abrupt interfaces and no hydrogen. Both glasses were melted and quenched together, with walls to keep their cations from mixing, on the learned potential NEP89, and then annealed on the learned potential PET-MAD, while a restraint kept the layers from polarising along the normal. This one was chosen from 8 that r²SCAN relaxed, by their energies, gaps, built-in fields and odd coordinations. r²SCAN aged it by keeping whichever of 644 local disturbances lowered it, and relaxed its atoms and its period at a fixed area. The disorder of so small a cell leaves a built-in field of about 0.6 V/nm in the amorphous SiO₂, in r²SCAN. It is one model of many possible local structures.", "method": "Plane-wave PAW DFT in our DFT code, with waves that fade out about a cutoff of 510 eV and end at 561, the one k-point (¼, ¼, ¼) and 0.01 eV of Gaussian smearing. The meta-GGA r²SCAN and the screened hybrid HSE06 each relaxed all the atoms, at a fixed lattice. The learned potential PET-MAD, which knows no charge, relaxed 50 starts of the bare defect and 46 with the passivant, and proposed their forms. Rough neutral single points, and then the relaxed states' orbitals, suggested which charges could be stable with the Fermi level between about -0.2 and 2.9 eV on HSE06's scale below. No charge past ±4 was tried, nor past ±2 in a cell that differs from the clean one only by an O atom or an added H. r²SCAN relaxed the likeliest forms, and any that were built by rule, with the charge +2, +1 or 0 when bare and +1 or 0 with the passivant. In each charge that the bare defect or the passivated one held, it also relaxed any new form among the lowest two that another learned potential found from those forms and 32 or more distortions. For the bare and the passivated defect that search had two rounds, whose starts and forms are counted together, repeats included. The second had more and other distortions, and handed up to twice as many forms to r²SCAN. In the end, in the model of the images, one Gaussian and its dipole were replaced, unless that gave a lower energy, by three Gaussian charges of either sign, at the defect's centre and 4 Å above and below it, which add up to its own and are fitted to the far atoms' potential. The forms were then ranked again. HSE06 relaxed the lowest of them, and further starts. Each charge's lowest state was then solved again with a free spin and a search for lower electronic states. A charge counts only if it stays at the defect, and its periodic images are removed by this study's own solution of Komsa and Pasquarello's model for layered dielectrics. The single points are only of the charges that HSE06 holds. So small a cell can't show a shallow level. A layer's band edges are calculated apart, in the same functional on a k-mesh, and lined up by the potential at its inner atoms. They are the bulk material's, and lack a thin layer's confinement, though a monolayer's are those of the lone sheet. A crystal's have r²SCAN's shift from spin–orbit coupling, which nothing else has, and a glass's lie in the tails of its bands. No energy has vibrations or temperature.", "known_errors": "Against 10 measured activation energies of H₂'s reaction with dangling bonds and of the H's loss, with zero-point terms, HSE06 was 0.35 eV off on average (16% of their size). That missed our marks, but beat predicting no change between like cases. The others' mean misses were: HISS 0.36 eV (17%), r²SCAN 0.39 eV (18%). At the Si and Ge of a channel, its barriers counted from H₂ in the gas were on average 0.33 eV too low (21%), and its energies to free an H atom 0.48 eV too high (18%). Some of the measured barriers count from H₂ dissolved in the oxide, which could move that first error by 0.1 eV (6%) either way. Those are all in Si, SiGe, SiC or SiO₂, and no other material's, passivant's or step's energy was checked. r²SCAN's anharmonic X–H stretches were on average 2.6% from 12 measured ones, some of them on free surfaces. That failed our check, as it did no better between like cases than predicting no change. Against 10 measured levels of dangling bonds at Si and SiC under SiO₂, HSE06 was 0.58 eV off on average (28% of the gap). That failed our check, as it did no better between like cases than predicting no change. On Si its +1/0 levels were on average 0.31 eV too low (28%), and its 0/−1 levels 0.13 eV too high (12%). On SiC those of a C adatom over a second-layer C, which may not be the measured centre, were 2.01 eV too high (62%). Against 46 measured levels of main-group defects in bulk crystals, placed in the middle of such stacks' channels, HSE06 gave a value for 43, and was 0.13 eV off on average (7% of the gap). That missed our marks, but beat predicting no change between like cases. Against 24 measured levels of transition metals placed likewise, HSE06 was 0.18 eV off on average (13% of the gap). That passed our check. Against 9 measured levels in insulators, which are less surely assigned, HSE06 gave a value for 7, and was 0.54 eV off on average (8% of the insulator's calculated gap), mostly too low. That missed our marks, but beat predicting no change between like cases. Against 36 measured valence offsets at insulators, HSE06 was 0.73 eV off on average (36% of their size), mostly too low. That missed our marks, but beat predicting no change between like cases. HSE06's isotropic hyperfine couplings were a median of 22% from 9 measured ones. That missed our marks, but beat predicting no change between like cases. This stack's HSE06 barrier for holes from amorphous InGaZnO₄ into amorphous SiO₂, as a mean over its interfaces, is 0.81 eV (51%) under one laboratory's measurement. A 4×4 k-mesh moved r²SCAN's formation energies of seven defects by up to 0.03 eV (about 1%) in a stack on Si that is 12 Å wide, and a Si vacancy's by 0.18 eV (about 5%) in one of 11 Å. The search for forms had one round unless the method says two, and it can miss a lower one, above all in a glass. After one round, a harder search put some charge over 0.1 eV lower in r²SCAN in 18 of 70 random defects, by 0.55 eV on average (19% of those formation energies) and up to 1.3. After two, a third round did so in 8 of 50 others, by 0.47 eV on average (23% of those formation energies) and up to 1.0. A state with fewer than two unpaired electrons had our DFT code's light search for lower electronic states, and its standard one lowered none of 180 such states. In 139 defects, VASP's r²SCAN levels on the same structures differed by 0.02 eV on average (0.8% of the first layer's HSE06 gap). In 73 cases drawn at random, a wider search from another seed found a passivated form over 0.1 eV lower in r²SCAN for 21, by up to 3.44 eV (74% of its binding energy). In 69 cases, VASP's r²SCAN binding energy on the same structures differed by 0.03 eV on average (0.5%).", "notes": ["The lone interstitial: In HSE06's charge −1 it brings the new bonds Ga4–O225, In37–F246, Zn45–O140, Zn47–O231, Zn48–O114 and Zn48–F246. Charge +1 is lower in part of the gap, with holes in a new bond between two of the stack's anions beside the F. At the valence edge only the ion is used, since such a glass can trap holes in that way by itself.", "Bare: No vacancy was annealed. An ionic glass can close up around an ionised one, so charge +2 may reach lower forms, which would raise its levels. In two bulk cells of amorphous IGZO, anneals gained 0.5 to 0.9 eV, though much of that may have been the glass's own ageing.", "Bare: A level within about 1 eV of an edge of amorphous InGaZnO₄ may be that of a carrier which the glass traps by itself, beside the defect.", "Bare: At a level outside the gap of amorphous InGaZnO₄, one of the two charges would in time give its carrier to those bands. It stays at the defect here, since this thin cell's gap is wider or its own atoms hold it.", "With the passivant: Other charges were tried only in r²SCAN, which gave none that HSE06 took up. This cell can't show a shallow level."], "conventions": "Edges, levels and orbitals count from each functional's own valence edge of amorphous InGaZnO₄, where that layer comes nearest to the bare defect, though a lone interstitial inside that layer counts from the edge at its own place. A built-in field makes that edge vary with depth, which moves any energy that changes the charge. A binding energy is what it takes to remove the passivant, and a reaction energy is negative where passivation gives energy off. An energy at an edge or at mid-gap has the Fermi level there in amorphous InGaZnO₄, and each defect in its lowest held charge. Atoms keep their numbers in the clean stack, added ones follow those, and z runs across the layers. Each near atom is at its periodic image nearest the defect, so a bond may cross the cell's edge. An IAO charge is an atom's charge in our DFT code's intrinsic atomic orbitals.", "band_edges_eV": {"HSE06": {"amorphous InGaZnO₄": {"valence": 0.0, "conduction": 2.62}, "amorphous SiO₂": {"valence": -0.37, "conduction": 7.1}}, "HISS": {"amorphous InGaZnO₄": {"valence": 0.0, "conduction": 3.55}, "amorphous SiO₂": {"valence": -0.5, "conduction": 8.04}}, "TASK": {"amorphous InGaZnO₄": {"valence": 0.0, "conduction": 2.47}, "amorphous SiO₂": {"valence": -0.57, "conduction": 7.93}}, "r²SCAN": {"amorphous InGaZnO₄": {"valence": 0.0, "conduction": 1.51}, "amorphous SiO₂": {"valence": -0.38, "conduction": 5.98}}}, "binding_energy_eV": {"against a free F atom": {"with both in charge +1": {"HSE06": 6.04, "HISS": 6.25, "r²SCAN": 6.22}, "at the valence edge": {"HSE06": 3.0, "HISS": 2.52, "r²SCAN": 4.31}, "at mid-gap": {"HSE06": 4.32, "HISS": 4.3, "r²SCAN": 5.06}, "at the conduction edge": {"HSE06": 5.25, "HISS": 5.01, "r²SCAN": 5.67}}, "against interstitial F, as found at one place 5.1 Å into the amorphous InGaZnO₄": {"at the valence edge, with that as the fluoride ion": {"HSE06": 2.37, "r²SCAN": 2.36}, "at mid-gap, with that as the fluoride ion": {"HSE06": 2.37, "r²SCAN": 2.36}, "at the conduction edge, with that as the fluoride ion": {"HSE06": 1.99, "r²SCAN": 2.22}, "at mid-gap, with that in its lowest charge, which in HSE06 is +1": {"HSE06": 1.97, "r²SCAN": 2.36}}}, "reaction_energy_at_mid-gap_eV": {"exchanging atoms with F₂ molecules": {"HSE06": -3.54, "HISS": -3.65, "r²SCAN": -4.21}, "from HF, giving off 1/2 H₂": {"HSE06": -0.63, "HISS": -0.61, "r²SCAN": -1.39}}, "effect on the gap of amorphous InGaZnO₄": {"bare, it has a deep level in the gap; with the passivant, it has the charge +1 across the gap, as a fixed charge or an ionised donor": ["HSE06", "HISS", "r²SCAN"]}, "lowest_held_charges_as_the_Fermi_level_rises_through_that_gap": {"bare": {"HSE06": ["+2", "0"], "HISS": ["+2", "0"], "TASK": ["+2", "0"], "r²SCAN": ["+2", "0"]}, "passivated": {"HSE06": ["+1"], "HISS": ["+1"], "r²SCAN": ["+1"]}}, "charge_transition_levels_eV": {"bare": {"+2/+1, which are never the lowest together in HSE06": {"HSE06": 3.03, "HISS": 3.73, "TASK": 2.04, "r²SCAN": 1.91}, "+2/0": {"HSE06": 2.43, "HISS": 3.02, "TASK": 1.57, "r²SCAN": 1.44}, "+1/0, which are never the lowest together in HSE06": {"HSE06": 1.83, "HISS": 2.31, "TASK": 1.1, "r²SCAN": 0.96}}, "passivated": "No deep level was found."}, "agreement_of_the_functionals": {"spread_of_the_binding_energy_at_mid-gap": "0.76 eV, or 18% of HSE06's binding energy", "all_give_the_reaction_with_the_elements_one_sign": true, "all_give_one_effect_on_the_gap": true}, "bare_at_mid-gap_in_HSE06": [{"charge": "+2", "net_spin_moment_mu_B": 0, "atoms": [{"atom": "Ga14", "bonds_angstrom": {"O61": 1.782, "O123": 1.813, "O72": 1.862, "O203": 1.898}, "bond_angles_degrees": [99.3, 101.5, 104.3, 111.2, 115.6, 120.9], "iao_charge": 1.07, "iao_charge_in_the_clean_stack": 1.07}, {"atom": "Zn56", "bonds_angstrom": {"O63": 1.903, "O67": 1.95, "O194": 1.988, "O105": 2.111}, "bond_angles_degrees": [74.8, 80.0, 101.4, 101.7, 153.6, 168.1], "iao_charge": 1.54, "iao_charge_in_the_clean_stack": 1.55}, {"atom": "In36", "bonds_angstrom": {"O209": 2.076, "O66": 2.076, "O243": 2.111, "O63": 2.123, "O85": 2.177}, "iao_charge": 1.26, "iao_charge_in_the_clean_stack": 1.23}, {"atom": "Ga5", "bonds_angstrom": {"O221": 1.842, "O224": 1.861, "O69": 1.887, "O72": 1.909}, "bond_angles_degrees": [92.5, 101.6, 108.8, 109.4, 111.4, 127.2], "iao_charge": 1.08, "iao_charge_in_the_clean_stack": 1.07}, {"atom": "O203", "bonds_angstrom": {"Ga14": 1.898, "Ga9": 1.903, "Zn49": 1.949}, "bond_angles_degrees": [105.9, 114.2, 139.5], "iao_charge": -0.92, "iao_charge_in_the_clean_stack": -0.91}, {"atom": "In25", "bonds_angstrom": {"O188": 2.057, "O83": 2.061, "O202": 2.08, "O123": 2.133, "O184": 2.144}, "iao_charge": 1.19, "iao_charge_in_the_clean_stack": 1.19}], "distances_across_the_defect_angstrom": {"Zn56–In36": 3.42, "Ga14–Zn56": 4.39, "Ga14–In36": 4.82}, "new_bonds_angstrom": {"Ga14–O203": 1.9, "Zn52–O179": 2.27}, "broken_bonds_angstrom": {"Ga5–O203": 2.65, "In25–O203": 2.73}, "largest_move_of_a_host_atom_angstrom": {"within 5 Å": 1.14, "beyond": 0.48}, "included_correction_for_periodic_images_eV": 0.4}], "passivated_in_HSE06": [{"charge": "+1", "net_spin_moment_mu_B": 0, "atoms": [{"atom": "F246", "bonds_angstrom": {"Ga14": 1.873, "Zn56": 2.134}, "bond_angles_degrees": [122.2], "iao_charge": -0.57}, {"atom": "Zn54", "bonds_angstrom": {"O62": 1.988, "O205": 2.009, "O224": 2.117, "O108": 2.272}, "bond_angles_degrees": [77.2, 101.4, 106.7, 108.1, 115.3, 143.7], "iao_charge": 1.52, "iao_charge_in_the_clean_stack": 1.52}, {"atom": "O61", "bonds_angstrom": {"Ga14": 1.799, "Ga11": 1.83, "Zn49": 2.183}, "bond_angles_degrees": [94.9, 117.0, 127.8], "iao_charge": -0.9, "iao_charge_in_the_clean_stack": -0.92}], "new_bonds_angstrom": {"Ga14–F246": 1.87, "Zn49–O61": 2.18, "Zn54–O108": 2.27, "Zn56–F246": 2.13}, "broken_bonds_angstrom": {"Zn54–O61": 2.66}, "largest_move_of_a_host_atom_angstrom": {"within 5 Å": 0.49, "beyond": 0.2}, "included_correction_for_periodic_images_eV": 0.09, "near_atoms_angstrom": {"F246": [0.0, 0.0, 0.0], "Ga14": [-0.93, -1.54, -0.53], "Zn56": [-0.14, 0.8, 1.97], "O67": [-1.04, 2.33, 1.13], "O72": [0.28, -2.14, -1.8], "O63": [1.72, 1.26, 1.87], "In37": [-0.36, 2.72, -0.8], "In36": [2.76, -0.27, 0.84], "O123": [-1.01, -2.57, 0.96], "O243": [1.56, -1.57, 1.96], "O61": [-2.56, -1.19, -1.2], "O128": [-1.81, 2.0, -2.07], "O194": [-1.99, 0.65, 2.76], "O85": [2.85, -2.11, -0.33], "O214": [0.56, 1.05, -3.42], "O70": [1.62, 3.27, -0.84], "Ga19": [2.13, -2.36, -2.03], "Ga11": [-3.96, -0.35, -0.37], "O205": [-4.3, 0.56, -2.19], "Zn54": [-3.32, -0.45, -3.63], "O224": [-2.13, -2.15, -4.0], "Zn49": [-3.74, -2.89, -1.87], "O62": [-2.45, 0.91, -4.79], "O108": [-5.5, -0.63, -4.27]}}], "charges_tried_and_not_held_with_the_passivant": {"r²SCAN": {"0": "an electron lay in the stack's own empty states, wholly or in part"}}, "run_times": ["r²SCAN relaxation in our DFT code, 50 runs (244 to 246 atoms): 90 to 851 s each on 16 vCPUs (AMD EPYC, Intel Xeon).", "search of the defect's forms with the learned potential PET-MAD, 6 runs (244 to 246 atoms): 248 to 525 s each on 16 vCPUs (AMD EPYC).", "r²SCAN single point with a search for lower states in our DFT code, 9 runs (244 to 246 atoms): 126 to 544 s each on 16 vCPUs (AMD EPYC).", "r²SCAN rough single points on the proposed forms in our DFT code, 11 runs (244 to 246 atoms): 44 to 153 s each on 16 vCPUs (AMD EPYC, Intel Xeon).", "relaxations with a learned potential, and not DFT, 14 runs (244 to 246 atoms): 4 to 21 s each on one shared H100.", "HSE06 relaxation in our DFT code, 7 runs (244 to 246 atoms): 17 to 39 s each on one H200.", "HSE06 single point with a search for lower states in our DFT code, 6 runs (244 to 246 atoms): 33 to 49 s each on one H200.", "HSE06 relaxation in our DFT code, 3 runs (244 to 246 atoms): 17 to 43 s each on one H100.", "HSE06 single point with a search for lower states in our DFT code, 2 runs (244 atoms): 36 to 61 s each on one H100.", "HISS single point with a search for lower states in our DFT code, 5 runs (244 to 245 atoms): 51 to 65 s each on one H200.", "TASK single point with a search for lower states in our DFT code, 4 runs (244 to 245 atoms): 119 to 222 s each on 16 vCPUs (AMD EPYC, Intel Xeon)."]}